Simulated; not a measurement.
{"formula": "La6SiP2Te3", "space_group": "C2/m", "property": "electric field gradients and quadrupole couplings", "method": {"name": "r²SCAN+rVV10", "program": "dft", "known_error": "In our tests on 74 crystals, 83 quadrupole couplings of various elements lay typically 10% from the measured ones, and within 25% four times in five, though small ones can be far off."}, "notes": ["The gradients are for atoms at rest. Vzz is the tensor's principal value of largest size. A coupling is the size of eQVzz/h, for the isotope's tabulated quadrupole moment Q (Stone, IAEA, INDC(NDS)-0833, 2021). A site's number counts its element's sites in the structure's order.", "Spin–orbit coupling is left out, which can move the gradients at and beside Te. In our tests it moved some heavy elements' by next to nothing, and Bi's in Bi₂Se₃ by over half."], "caution": "Some of these results are doubtful; see the notes after them.", "structure": {"cell": {"a": 19.54, "b": 4.397, "c": 9, "beta": 105.17}, "sites": [["La", "4i", 0.1604, 0, 0.1008], ["La", "4i", 0.1736, 0, 0.5656], ["La", "4i", 0.4934, 0, 0.7646], ["Si", "2a", 0, 0, 0], ["P", "4i", 0.3321, 0, 0.6644], ["Te", "2c", 0, 0, 0.5], ["Te", "4i", 0.3331, 0, 0.1678]], "relaxed_in": "r²SCAN+rVV10", "starting_structure": "a calculated one from the Alexandria database"}, "values": {"sites": {"La1": {"Vzz_1e21_V_per_m2": -3.06, "asymmetry": 0.02, "Vzz_axis": "along its bonds to Si and Te", "isotope": "139La", "quadrupole_coupling_size_MHz": 15.3, "highest_NQR_line_MHz": 3.27}, "La2": {"Vzz_1e21_V_per_m2": 0.38, "asymmetry": 0.23, "Vzz_axis": "at 86° to its shortest bond (to P)", "isotope": "139La", "quadrupole_coupling_size_MHz": 1.9, "highest_NQR_line_MHz": 0.405}, "La3": {"Vzz_1e21_V_per_m2": 3.0, "asymmetry": 0.22, "Vzz_axis": "along its bonds to P and Te", "isotope": "139La", "quadrupole_coupling_size_MHz": 14.9, "highest_NQR_line_MHz": 3.19}, "Si": {"Vzz_1e21_V_per_m2": 0.37, "asymmetry": 0.34}, "P": {"Vzz_1e21_V_per_m2": 0.42, "asymmetry": 0.54}, "Te1": {"Vzz_1e21_V_per_m2": 1.49, "asymmetry": 0.72}, "Te2": {"Vzz_1e21_V_per_m2": 0.93, "asymmetry": 0.39}}}, "ground_state": {"method": "r²SCAN+rVV10", "program": "dft", "energy_above_hull_meV_per_atom": 2, "magnetic_order": "none"}, "notes_on_the_results": {"notes": ["At La2, a coarser mesh of k-points changes the gradient by 25%.", "At Si, P, Te1 and Te2, a coarser mesh of k-points may change the gradient by up to a quarter, or by 0.04 × 10²¹ V/m² where it is small."]}, "run_times": {"this_property": ["r²SCAN+rVV10 single point with electric field gradients, 2 runs (12 atoms): 22 s (288 k-points) and 25 s (525 k-points) on 16 vCPUs (AMD EPYC)."]}}